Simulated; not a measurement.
{"formula": "FePd3O6", "space_group": "Cmmm", "property": "altermagnetism and spin splitting", "method": {"name": "r²SCAN+U (U = 2.5 eV on Fe)", "program": "dft", "known_error": "Its classing of a given order agreed with a second analysis for all 137 antiferromagnets in our tests, so it is as sure as the calculated order and structure."}, "notes": ["The remaining notes are on the crystal's structure and ground state.", "In our tests on oxides, the gap in r²SCAN with a U missed measured ones by 0.5 eV on average, and was about as often too wide as too narrow.", "r²SCAN+U can choose the wrong magnetic order, or give one to a crystal that really has none."], "structure": {"cell": {"a": 7.118, "b": 9.962, "c": 3.109}, "sites": [["Fe", "2a", 0, 0, 0], ["Pd", "2b", 0.5, 0, 0], ["Pd", "4f", 0.25, 0.25, 0.5], ["O", "4j", 0, 0.1511, 0.5], ["O", "8p", 0.2094, 0.3734, 0]], "relaxed_in": "r²SCAN+U (U = 2.5 eV on Fe)", "starting_structure": "a calculated one from the Alexandria database"}, "values": {"is_altermagnet": false, "largest_spin_moment_within_a_sphere_μB": 3.53}, "ground_state": {"method": "r²SCAN+U", "program": "dft", "energy_above_hull_meV_per_atom": 23, "magnetic_order": "antiferromagnetic"}, "notes_on_the_results": {"notes": ["In the calculated order, spins are opposed in all of the Fe–Fe pairs at 3.11 Å. The real crystal's pattern can be another.", "It isn't an altermagnet, since a translation takes one spin's atoms to the other's, which makes the two spins' bands the same at every k-point. None of the orders that were searched is one."]}}